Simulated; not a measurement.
{"formula": "Zr2TiRh4As4", "space_group": "Pm", "property": "plasma frequency and Fermi velocity", "method": {"name": "r²SCAN", "program": "The DFT code and BoltzTraP2 26.3.1", "known_error": "In our tests on 28 metals, its plasma frequencies missed the measured ones by 13% in the median and were mostly too high, most of all in the magnets Fe and FeSn, at 1.7 and 2.6 times the measured."}, "notes": ["BoltzTraP2 interpolated the bands from 299 irreducible k-points. The sums over the Fermi surface are at 300 K, without spin–orbit coupling. The plasma frequency is Drude's, unscreened. All electrons are taken to have one mean free path λ, which isn't calculated. Correlations that make electrons heavier are left out."], "structure": {"cell": {"a": 6.355, "b": 3.938, "c": 7.461, "beta": 90.74}, "sites": [["Zr", "1a", 0, 0, 0], ["Zr", "1b", 0.0674, 0.5, 0.6246], ["Ti", "1a", 0.5107, 0, 0.1445], ["Rh", "1a", 0.3829, 0, 0.7617], ["Rh", "1a", 0.9058, 0, 0.3704], ["Rh", "1b", 0.1929, 0.5, 0.2548], ["Rh", "1b", 0.7049, 0.5, 0.8837], ["As", "1a", 0.3042, 0, 0.4372], ["As", "1a", 0.7552, 0, 0.6773], ["As", "1b", 0.3145, 0.5, 0.9446], ["As", "1b", 0.7746, 0.5, 0.2171]], "relaxed_in": "r²SCAN", "starting_structure": "a calculated one from the Open Quantum Materials Database"}, "values": {"plasma_frequency_eV": 1.81, "rms_fermi_velocity_1e5_m_per_s": 1.68, "resistivity_times_mean_free_path_1e-16_ohm_m2": 28.6, "lowest_plasma_frequency_eV": 1.29, "highest_plasma_frequency_eV": 2.45, "resistivity_times_mean_free_path_along_best_axis_1e-16_ohm_m2": 17.9, "resistivity_times_mean_free_path_along_worst_axis_1e-16_ohm_m2": 45.5}, "ground_state": {"method": "r²SCAN", "program": "dft", "energy_above_hull_meV_per_atom": 95, "magnetic_order": "none"}, "notes_on_the_results": {"notes": ["The plasma frequency is 2.45 eV along b, 1.49 at 3° from a and 1.29 at 3° from the normal to the ab plane, with a root mean square of 1.81. On their own k-mesh, these sums have 0.75 states per eV and atom at the Fermi level.", "The resistivity times λ is 17.9 × 10⁻¹⁶ Ω m² along b, 37.1 at 8° from a and 45.5 at 8° from the normal to the ab plane, with a harmonic mean of 28.6."]}, "run_times": {"this_property": ["r²SCAN single point with band energies, 3 runs (11 atoms, 240 k-points): from 11 s (bands at 120 k-points) to 44 s (bands at 299 k-points) on 16 vCPUs, summing to 95 s.", "BoltzTraP2, band interpolation and Boltzmann transport, 2 runs (11 atoms, 5 bands): 3 s (120 irreducible k-points) and 4 s (299 irreducible k-points) on 4 vCPUs (Intel Xeon).", "Together these used 26 vCPU-minutes."]}}